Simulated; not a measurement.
{"formula": "Ag2AlBSe4", "space_group": "I-4", "property": "spin–orbit splittings at the band edges", "method": {"name": "r²SCAN with spin–orbit coupling", "program": "dft", "known_error": "In our tests on 11 semiconductors with no atom heavier than tellurium, r²SCAN's split-off energies were typically 5% under the measured ones (in Carrier and Wei, arXiv:cond-mat/0403409), while its gaps are usually too narrow, and its spin splittings have had only one test against measurement (Sakano et al., arXiv:1205.3005)."}, "notes": ["The bands, and so the gap, were made self-consistent with spin–orbit coupling, with no atom moved.", "Coordinates of k are in the reciprocal axes of the conventional cell.", "The remaining notes are on the crystal's structure and ground state.", "r²SCAN puts Cu's and Ag's filled d levels too high, so such a compound's gap is typically 0.6 to 1.1 eV too narrow, and can close."], "structure": {"cell": {"a": 5.868, "c": 10.149}, "sites": [["Ag", "2a", 0, 0, 0], ["Ag", "2c", 0, 0.5, 0.25], ["Al", "2b", 0, 0, 0.5], ["B", "2d", 0, 0.5, 0.75], ["Se", "8g", 0.1908, 0.2774, 0.635]], "relaxed_in": "r²SCAN", "starting_structure": "a calculated one from the Alexandria database"}, "values": {"r²SCAN_gap_without_the_coupling_eV": 1.8, "r²SCAN_gap_with_the_coupling_eV": 1.78, "valence_top_at": "near k = (0.58, 0.03, 0)", "conduction_bottom_at": "Γ", "valence_spin_splitting_meV": 21, "conduction_spin_splitting_meV": 0, "conduction_spin_splitting_coefficient_α_eV_Å": "under 0.05"}, "ground_state": {"method": "r²SCAN", "program": "dft", "energy_above_hull_meV_per_atom": 37, "magnetic_order": "none"}, "notes_on_the_results": {"notes": ["Without the coupling, neither edge is a threefold level that lies clear of the other bands, so no split-off energy is given.", "Spins at the valence edge: the band's two branches lie 21 meV apart. The edge is a valley away from the k-points at which time reversal makes them meet, so it has no Rashba coefficient. Of such points the band comes nearest to the edge at Γ, 41 meV lower, near which its branches part by 2αk, with α of 0.48 eV Å across [0 0 1] and next to nothing along it.", "Spins at the conduction edge: the band's two branches lie within 1 meV of each other. Near Γ they have no splitting that is linear in k, or one with a coefficient under 0.05 eV Å."]}, "run_times": {"this_property": ["r²SCAN+SOC single point with band energies (8 atoms, 4×4×4 k-mesh, with a search for the band edges): 1.9 min on 16 vCPUs (AMD EPYC)."]}}